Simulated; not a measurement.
{"formula": "Na2ThF6", "space_group": "P321", "property": "orbital make-up of the electronic states", "method": {"name": "r²SCAN, with Löwdin's projections of the states", "program": "our DFT code", "known_error": "In our tests on 61 crystals, our DFT code and VASP agreed within 0.05 eV on a centre and 1 point on a share nine times in ten, but another choice of orbitals often changes a share by 10 to 60% of itself, and typically moves a centre by 0.1 eV, or by 0.3 for an early metal's d and 0.7 for a metal's p."}, "notes": ["Our DFT code projects the states on free atoms' orbitals, made orthogonal by Löwdin's method, and our own script averages over energy, so counts and shares are approximate.", "A shell's centre is the mean energy of the middle 80% of its filled states, over all its element's atoms, and its marks are the means around their 10% and 90% points. Its count includes its share of the bonds, so a formally empty shell has one too.", "What a shell has below the lowest energy that is counted, as in the 2s bands of N, O and F, is left out, so its count can be short.", "Energies are from the valence-band top, and states are counted down to −12 eV. A shell may have gaps between its marks, so its centre is a mean and needn't be a level. Weight in a distant band can pull a mark far out, and the centre too.", "The shares of the highest filled and the lowest empty state are means over any states that are degenerate with them. Those within 0.3 eV can differ, since a flatter band nearby can outweigh that state.", "In reality the 5f states of Th are much changed by spin–orbit coupling and by correlation, which are left out, so their figures are only a rough guide.", "The rest of the states lies in shells that aren't named, such as most elements' outer s, or in no orbital, as between the atoms. Most metals' empty p shells aren't projected on, so their neighbours' counts and shares take in part of that weight.", "The d shell of Th is wide enough to take in part of the neighbours' states, so its weight in the filled states can be too high.", "The f shell of Th is empty in the free atom, so its count is mixed in from other states, and its weight in the filled states depends much on the projection.", "r²SCAN puts the empty f levels of Th too low, so their share of the lowest empty states can be too high.", "These states are calculated without spin–orbit coupling, which would split Th 5f and Th 6d.", "The remaining notes are on the crystal's structure and ground state.", "The gap of a halide in r²SCAN is typically 25 to 35% too narrow, by our tests.", "With spin–orbit coupling a gap in r²SCAN is usually too narrow, so it needn't be nearer the real one than the gap without."], "values": {"filled_shells": {"Th 6d": {"electrons_per_atom": 1.1, "centre_eV": -2.32, "lower_mark_eV": -2.9, "upper_mark_eV": -0.9}, "Th 5f": {"electrons_per_atom": 0.5, "centre_eV": -1.48, "lower_mark_eV": -2.4, "upper_mark_eV": -0.5}, "F 2p": {"electrons_per_atom": 5.6, "centre_eV": -1.2, "lower_mark_eV": -2.6, "upper_mark_eV": -0.2}}, "shares_within_0.3_eV_of_the_valence_band_top_percent": {"F 2p": 97, "the rest": 3}, "shares_within_0.3_eV_of_the_conduction_band_bottom_percent": {"Th 5f": 88, "Th 6d": 6, "F 2p": 3, "the rest": 3}, "shares_of_the_highest_filled_state_percent": {"F 2p": 95, "the rest": 4}, "shares_of_the_lowest_empty_state_percent": {"Th 5f": 95, "F 2p": 3, "the rest": 1}}, "structure": {"cell": {"a": 5.946, "c": 3.838}, "sites": [["Na", "2d", "1/3", "2/3", 0.4111], ["Th", "1a", 0, 0, 0], ["F", "3e", 0.618, 0, 0], ["F", "3f", 0.2536, 0, 0.5]], "relaxed_in": "r²SCAN", "starting_structure": "a calculated one from the Materials Project"}, "ground_state": {"method": "r²SCAN", "program": "our DFT code", "energy_above_hull_meV_per_atom": 0, "magnetic_order": "none"}, "run_times": {"this_property": ["Our DFT code, r²SCAN single point with density of states (9 atoms, 175 k-points, 1,815-point k-mesh for the density of states): 12 s on 16 vCPUs (AMD EPYC)."]}}